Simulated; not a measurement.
{"series": "Monolayers of α-In₂Se₃'s type, with S–Al–X–Al–Se from the bottom", "what_changes": "the element X", "about": "These values are gathered from the members' own records, and the series may have further members that aren't given here. A pair of members is compared in the methods that have both. The methods disagree on it if two put it in opposite orders, each by more than any stated margin, and it's otherwise too close to tell if one is within that margin. Signs are counted likewise. A percentage is null where the mean size is within the margin. Agreement between methods doesn't show that they're right.", "quantities": [{"quantity": "the size of the polarisation, in pC/m", "methods_and_checks": ["Plane-wave PAW DFT in VASP, for free-standing layers with static nuclei, each in its method's own structure. Any values in HSE06 or the RPA are instead single points on the r²SCAN+rVV10 structures. Each layer's type of structure is assumed, and it may never have been made in that form. The cell is hexagonal, with 5 atoms. In the polar form the planes are stacked as AbBcA from the bottom, so that the lower metal is fourfold and the upper one sixfold, and reversal swaps those. The polar shift is the middle anion's height over the metals' mean. A metal counts as sixfold if its second distance to that anion is under 1.38 times its first, unless both metals' are over 1.3 times and they have slid over 0.3 of the lattice constant from the stacking AbCaB. The barrier is the top of the path over the polar form, with that form's lattice held. Polarisations, energies and gaps weren't checked against measurements. r²SCAN+rVV10's polar displacements are 21% off those measured in bulk crystals."], "members": [{"member": "Al₂SSe₂ (S–Al–Se–Al–Se from the bottom)", "note": "In r²SCAN+rVV10, r²SCAN, PBEsol and LDA another form lies lower. Its two polarities differ, and r²SCAN+rVV10's barrier back is 90 meV. In PBEsol and LDA its energies are single points with 18×18 k-points, which is finer than in most cases.", "r²SCAN+rVV10": 17.94, "r²SCAN": 17.88, "PBEsol": 15.94, "LDA": 16.31, "HSE06": 17.95}, {"member": "Al₂S₂Se (S–Al–S–Al–Se from the bottom)", "note": "Its two polarities differ, and r²SCAN+rVV10's barrier back is 158 meV. In LDA its energies are single points with 18×18 k-points, which is finer than in most cases.", "r²SCAN+rVV10": 19.27, "r²SCAN": 19.16, "PBEsol": 17.37, "LDA": 17.77, "HSE06": 19.39}], "agreement": {"margin": 0.1, "all methods": {"on_each_member's_sign": {"agree": 2, "disagree": 0}, "on_each_pair's_order": {"agree": 1, "disagree": 0}}, "r²SCAN against r²SCAN+rVV10": {"on_each_member's_sign": {"agree": 2, "disagree": 0}, "on_each_pair's_order": {"agree": 1, "disagree": 0}, "mean_difference": -0.085, "mean_absolute_difference_as_percent_of_the_mean_size": 0.5, "mean_absolute_difference_in_changes_between_members_as_percent_of_their_mean_size": 3.8}, "PBEsol against r²SCAN+rVV10": {"on_each_member's_sign": {"agree": 2, "disagree": 0}, "on_each_pair's_order": {"agree": 1, "disagree": 0}, "mean_difference": -1.95, "mean_absolute_difference_as_percent_of_the_mean_size": 10.5, "mean_absolute_difference_in_changes_between_members_as_percent_of_their_mean_size": 7.5}, "LDA against r²SCAN+rVV10": {"on_each_member's_sign": {"agree": 2, "disagree": 0}, "on_each_pair's_order": {"agree": 1, "disagree": 0}, "mean_difference": -1.57, "mean_absolute_difference_as_percent_of_the_mean_size": 8.4, "mean_absolute_difference_in_changes_between_members_as_percent_of_their_mean_size": 9.8}, "HSE06 against r²SCAN+rVV10": {"on_each_member's_sign": {"agree": 2, "disagree": 0}, "on_each_pair's_order": {"agree": 1, "disagree": 0}, "mean_difference": 0.065, "mean_absolute_difference_as_percent_of_the_mean_size": 0.3, "mean_absolute_difference_in_changes_between_members_as_percent_of_their_mean_size": 8.3}}}, {"quantity": "the barrier to uniform reversal with the lattice held, in meV per cell", "methods_and_checks": ["Plane-wave PAW DFT in VASP, for free-standing layers with static nuclei, each in its method's own structure. Any values in HSE06 or the RPA are instead single points on the r²SCAN+rVV10 structures. Each layer's type of structure is assumed, and it may never have been made in that form. The cell is hexagonal, with 5 atoms. In the polar form the planes are stacked as AbBcA from the bottom, so that the lower metal is fourfold and the upper one sixfold, and reversal swaps those. The polar shift is the middle anion's height over the metals' mean. A metal counts as sixfold if its second distance to that anion is under 1.38 times its first, unless both metals' are over 1.3 times and they have slid over 0.3 of the lattice constant from the stacking AbCaB. The barrier is the top of the path over the polar form, with that form's lattice held. Polarisations, energies and gaps weren't checked against measurements. r²SCAN+rVV10's polar displacements are 21% off those measured in bulk crystals."], "members": [{"member": "Al₂SSe₂ (S–Al–Se–Al–Se from the bottom)", "note": "In r²SCAN+rVV10, r²SCAN, PBEsol and LDA another form lies lower. Its two polarities differ, and r²SCAN+rVV10's barrier back is 90 meV. In PBEsol and LDA its energies are single points with 18×18 k-points, which is finer than in most cases.", "r²SCAN+rVV10": 147.2, "r²SCAN": 163.11, "PBEsol": 99.17, "LDA": 99.13, "HSE06": 139.57}, {"member": "Al₂S₂Se (S–Al–S–Al–Se from the bottom)", "note": "Its two polarities differ, and r²SCAN+rVV10's barrier back is 158 meV. In LDA its energies are single points with 18×18 k-points, which is finer than in most cases.", "r²SCAN+rVV10": 217.13, "r²SCAN": 241.48, "PBEsol": 128.85, "LDA": 127.56, "HSE06": 208.68}], "agreement": {"margin": 0.5, "all methods": {"on_each_member's_sign": {"agree": 2, "disagree": 0}, "on_each_pair's_order": {"agree": 1, "disagree": 0}}, "r²SCAN against r²SCAN+rVV10": {"on_each_member's_sign": {"agree": 2, "disagree": 0}, "on_each_pair's_order": {"agree": 1, "disagree": 0}, "mean_difference": 20.1, "mean_absolute_difference_as_percent_of_the_mean_size": 11.1, "mean_absolute_difference_in_changes_between_members_as_percent_of_their_mean_size": 12.1}, "PBEsol against r²SCAN+rVV10": {"on_each_member's_sign": {"agree": 2, "disagree": 0}, "on_each_pair's_order": {"agree": 1, "disagree": 0}, "mean_difference": -68.2, "mean_absolute_difference_as_percent_of_the_mean_size": 37.4, "mean_absolute_difference_in_changes_between_members_as_percent_of_their_mean_size": 57.6}, "LDA against r²SCAN+rVV10": {"on_each_member's_sign": {"agree": 2, "disagree": 0}, "on_each_pair's_order": {"agree": 1, "disagree": 0}, "mean_difference": -68.8, "mean_absolute_difference_as_percent_of_the_mean_size": 37.8, "mean_absolute_difference_in_changes_between_members_as_percent_of_their_mean_size": 59.3}, "HSE06 against r²SCAN+rVV10": {"on_each_member's_sign": {"agree": 2, "disagree": 0}, "on_each_pair's_order": {"agree": 1, "disagree": 0}, "mean_difference": -8.04, "mean_absolute_difference_as_percent_of_the_mean_size": 4.4, "mean_absolute_difference_in_changes_between_members_as_percent_of_their_mean_size": 1.2}}}, {"quantity": "the energy with sixfold metals and the middle anion centred (AbCaB) over the polar form's, on that form's lattice, in meV per cell", "methods_and_checks": ["Plane-wave PAW DFT in VASP, for free-standing layers with static nuclei, each in its method's own structure. Any values in HSE06 or the RPA are instead single points on the r²SCAN+rVV10 structures. Each layer's type of structure is assumed, and it may never have been made in that form. The cell is hexagonal, with 5 atoms. In the polar form the planes are stacked as AbBcA from the bottom, so that the lower metal is fourfold and the upper one sixfold, and reversal swaps those. The polar shift is the middle anion's height over the metals' mean. A metal counts as sixfold if its second distance to that anion is under 1.38 times its first, unless both metals' are over 1.3 times and they have slid over 0.3 of the lattice constant from the stacking AbCaB. The barrier is the top of the path over the polar form, with that form's lattice held. Polarisations, energies and gaps weren't checked against measurements. r²SCAN+rVV10's polar displacements are 21% off those measured in bulk crystals."], "members": [{"member": "Al₂SSe₂ (S–Al–Se–Al–Se from the bottom)", "note": "In r²SCAN+rVV10, r²SCAN, PBEsol and LDA another form lies lower. Its two polarities differ, and r²SCAN+rVV10's barrier back is 90 meV. In PBEsol and LDA its energies are single points with 18×18 k-points, which is finer than in most cases.", "r²SCAN+rVV10": 224.3, "r²SCAN": 265.51, "PBEsol": 58.18, "LDA": 54.16, "HSE06": 227.92}, {"member": "Al₂S₂Se (S–Al–S–Al–Se from the bottom)", "note": "Its two polarities differ, and r²SCAN+rVV10's barrier back is 158 meV. In LDA its energies are single points with 18×18 k-points, which is finer than in most cases.", "r²SCAN+rVV10": 379.06, "r²SCAN": 422.68, "PBEsol": 208.21, "LDA": 198.52, "HSE06": 383.14}], "agreement": {"margin": 0.5, "all methods": {"on_each_member's_sign": {"agree": 2, "disagree": 0}, "on_each_pair's_order": {"agree": 1, "disagree": 0}}, "r²SCAN against r²SCAN+rVV10": {"on_each_member's_sign": {"agree": 2, "disagree": 0}, "on_each_pair's_order": {"agree": 1, "disagree": 0}, "mean_difference": 42.4, "mean_absolute_difference_as_percent_of_the_mean_size": 14.1, "mean_absolute_difference_in_changes_between_members_as_percent_of_their_mean_size": 1.6}, "PBEsol against r²SCAN+rVV10": {"on_each_member's_sign": {"agree": 2, "disagree": 0}, "on_each_pair's_order": {"agree": 1, "disagree": 0}, "mean_difference": -168.0, "mean_absolute_difference_as_percent_of_the_mean_size": 55.8, "mean_absolute_difference_in_changes_between_members_as_percent_of_their_mean_size": 3.1}, "LDA against r²SCAN+rVV10": {"on_each_member's_sign": {"agree": 2, "disagree": 0}, "on_each_pair's_order": {"agree": 1, "disagree": 0}, "mean_difference": -175.0, "mean_absolute_difference_as_percent_of_the_mean_size": 58.1, "mean_absolute_difference_in_changes_between_members_as_percent_of_their_mean_size": 6.7}, "HSE06 against r²SCAN+rVV10": {"on_each_member's_sign": {"agree": 2, "disagree": 0}, "on_each_pair's_order": {"agree": 1, "disagree": 0}, "mean_difference": 3.85, "mean_absolute_difference_as_percent_of_the_mean_size": 1.3, "mean_absolute_difference_in_changes_between_members_as_percent_of_their_mean_size": 0.3}}}, {"quantity": "the polar shift, in Å", "methods_and_checks": ["Plane-wave PAW DFT in VASP, for free-standing layers with static nuclei, each in its method's own structure. Any values in HSE06 or the RPA are instead single points on the r²SCAN+rVV10 structures. Each layer's type of structure is assumed, and it may never have been made in that form. The cell is hexagonal, with 5 atoms. In the polar form the planes are stacked as AbBcA from the bottom, so that the lower metal is fourfold and the upper one sixfold, and reversal swaps those. The polar shift is the middle anion's height over the metals' mean. A metal counts as sixfold if its second distance to that anion is under 1.38 times its first, unless both metals' are over 1.3 times and they have slid over 0.3 of the lattice constant from the stacking AbCaB. The barrier is the top of the path over the polar form, with that form's lattice held. Polarisations, energies and gaps weren't checked against measurements. r²SCAN+rVV10's polar displacements are 21% off those measured in bulk crystals."], "members": [{"member": "Al₂SSe₂ (S–Al–Se–Al–Se from the bottom)", "note": "In r²SCAN+rVV10, r²SCAN, PBEsol and LDA another form lies lower. Its two polarities differ, and r²SCAN+rVV10's barrier back is 90 meV. In PBEsol and LDA its energies are single points with 18×18 k-points, which is finer than in most cases.", "r²SCAN+rVV10": 0.349, "r²SCAN": 0.349, "PBEsol": 0.366, "LDA": 0.364}, {"member": "Al₂S₂Se (S–Al–S–Al–Se from the bottom)", "note": "Its two polarities differ, and r²SCAN+rVV10's barrier back is 158 meV. In LDA its energies are single points with 18×18 k-points, which is finer than in most cases.", "r²SCAN+rVV10": 0.336, "r²SCAN": 0.335, "PBEsol": 0.353, "LDA": 0.353}], "agreement": {"margin": 0.01, "all methods": {"on_each_member's_sign": {"agree": 2, "disagree": 0}, "on_each_pair's_order": {"agree": 1, "disagree": 0}}, "r²SCAN against r²SCAN+rVV10": {"on_each_member's_sign": {"agree": 2, "disagree": 0}, "on_each_pair's_order": {"agree": 1, "disagree": 0}, "mean_difference": -0.0005, "mean_absolute_difference_as_percent_of_the_mean_size": 0.1, "mean_absolute_difference_in_changes_between_members_as_percent_of_their_mean_size": 7.7}, "PBEsol against r²SCAN+rVV10": {"on_each_member's_sign": {"agree": 2, "disagree": 0}, "on_each_pair's_order": {"agree": 1, "disagree": 0}, "mean_difference": 0.017, "mean_absolute_difference_as_percent_of_the_mean_size": 5.0, "mean_absolute_difference_in_changes_between_members_as_percent_of_their_mean_size": 0.0}, "LDA against r²SCAN+rVV10": {"on_each_member's_sign": {"agree": 2, "disagree": 0}, "on_each_pair's_order": {"agree": 1, "disagree": 0}, "mean_difference": 0.016, "mean_absolute_difference_as_percent_of_the_mean_size": 4.7, "mean_absolute_difference_in_changes_between_members_as_percent_of_their_mean_size": 15.4}}}, {"quantity": "the gap, in eV", "methods_and_checks": ["Plane-wave PAW DFT in VASP, for free-standing layers with static nuclei, each in its method's own structure. Any values in HSE06 or the RPA are instead single points on the r²SCAN+rVV10 structures. Each layer's type of structure is assumed, and it may never have been made in that form. The cell is hexagonal, with 5 atoms. In the polar form the planes are stacked as AbBcA from the bottom, so that the lower metal is fourfold and the upper one sixfold, and reversal swaps those. The polar shift is the middle anion's height over the metals' mean. A metal counts as sixfold if its second distance to that anion is under 1.38 times its first, unless both metals' are over 1.3 times and they have slid over 0.3 of the lattice constant from the stacking AbCaB. The barrier is the top of the path over the polar form, with that form's lattice held. Polarisations, energies and gaps weren't checked against measurements. r²SCAN+rVV10's polar displacements are 21% off those measured in bulk crystals."], "members": [{"member": "Al₂SSe₂ (S–Al–Se–Al–Se from the bottom)", "note": "In r²SCAN+rVV10, r²SCAN, PBEsol and LDA another form lies lower. Its two polarities differ, and r²SCAN+rVV10's barrier back is 90 meV. In PBEsol and LDA its energies are single points with 18×18 k-points, which is finer than in most cases.", "r²SCAN+rVV10": 1.577, "r²SCAN": 1.624, "PBEsol": 1.126, "PBEsol with spin–orbit coupling": 1.03, "LDA": 1.059, "HSE06": 1.983}, {"member": "Al₂S₂Se (S–Al–S–Al–Se from the bottom)", "note": "Its two polarities differ, and r²SCAN+rVV10's barrier back is 158 meV. In LDA its energies are single points with 18×18 k-points, which is finer than in most cases.", "r²SCAN+rVV10": 1.495, "r²SCAN": 1.557, "PBEsol": 1.02, "PBEsol with spin–orbit coupling": 0.891, "LDA": 0.942, "HSE06": 1.91}], "agreement": {"margin": 0.02, "all methods": {"on_each_member's_sign": {"agree": 2, "disagree": 0}, "on_each_pair's_order": {"agree": 1, "disagree": 0}}, "r²SCAN against r²SCAN+rVV10": {"on_each_member's_sign": {"agree": 2, "disagree": 0}, "on_each_pair's_order": {"agree": 1, "disagree": 0}, "mean_difference": 0.0545, "mean_absolute_difference_as_percent_of_the_mean_size": 3.5, "mean_absolute_difference_in_changes_between_members_as_percent_of_their_mean_size": 18.3}, "PBEsol against r²SCAN+rVV10": {"on_each_member's_sign": {"agree": 2, "disagree": 0}, "on_each_pair's_order": {"agree": 1, "disagree": 0}, "mean_difference": -0.463, "mean_absolute_difference_as_percent_of_the_mean_size": 30.1, "mean_absolute_difference_in_changes_between_members_as_percent_of_their_mean_size": 29.3}, "PBEsol with spin–orbit coupling against r²SCAN+rVV10": {"on_each_member's_sign": {"agree": 2, "disagree": 0}, "on_each_pair's_order": {"agree": 1, "disagree": 0}, "mean_difference": -0.576, "mean_absolute_difference_as_percent_of_the_mean_size": 37.5, "mean_absolute_difference_in_changes_between_members_as_percent_of_their_mean_size": 69.5}, "LDA against r²SCAN+rVV10": {"on_each_member's_sign": {"agree": 2, "disagree": 0}, "on_each_pair's_order": {"agree": 1, "disagree": 0}, "mean_difference": -0.536, "mean_absolute_difference_as_percent_of_the_mean_size": 34.9, "mean_absolute_difference_in_changes_between_members_as_percent_of_their_mean_size": 42.7}, "HSE06 against r²SCAN+rVV10": {"on_each_member's_sign": {"agree": 2, "disagree": 0}, "on_each_pair's_order": {"agree": 1, "disagree": 0}, "mean_difference": 0.41, "mean_absolute_difference_as_percent_of_the_mean_size": 26.7, "mean_absolute_difference_in_changes_between_members_as_percent_of_their_mean_size": 11.0}}}]}